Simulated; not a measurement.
{"formula": "TiBr2", "space_group": "P-3m1", "property": "relaxed structure and ground state", "method": {"name": "r²SCAN+rVV10", "program": "dft", "in_general": "The crystal is relaxed with density functional theory in a plane-wave PAW code, using r²SCAN+rVV10, with spin. That is r²SCAN, a meta-GGA functional, with the nonlocal rVV10 term for dispersion forces. DFT starts from a learned potential's guess (PET-MAD or PET-OMat) where that lies near the starting structure, and from the starting structure too where the guess goes far. A few collinear magnetic orders are tried wherever a moment survives, and the relaxation keeps the starting symmetry unless such an order lowers it. All this is at 0 K, for perfectly ordered crystals, without zero-point energy, spin–orbit coupling or a Hubbard U."}, "caution": "Some of these results are doubtful; see the notes after them.", "structure": {"cell": {"a": 3.786, "c": 6.273}, "sites": [["Ti", "1a", 0, 0, 0], ["Br", "2d", "1/3", "2/3", 0.2459]], "relaxed_in": "r²SCAN+rVV10", "starting_structure": "a calculated one from the Materials Project", "before_relaxation": {"space_group": "P-3m1", "cell": {"a": 3.881, "c": 6.424}, "sites": [["Ti", "1a", 0, 0, 0], ["Br", "2d", "1/3", "2/3", 0.2349]]}}, "values": {"volume_Å3_per_atom": 25.96, "density_g_per_cm3": 4.43, "formation_energy_eV_per_atom": -1.365, "cohesive_energy_eV_per_atom": 3.99, "band_gap_eV": 0.76, "least_direct_gap_eV": 0.95, "magnetic_order": "antiferromagnetic", "net_spin_moment_μB_per_formula_unit": 0.0, "largest_atomic_spin_moment_μB": 1.5}, "measured": ["Measured at an unlisted temperature: a = 3.629 Å and c = 6.492 Å (Ehrlich et al., Zeitschrift für anorganische und allgemeine Chemie 312, 80, 1961; COD 1535971). The relaxed volume is 5.2% larger. Only the cell is compared, since that entry's coordinates are uncertain."], "notes_on_the_results": {"notes": ["Relaxed TiBr₂: space group P-3m1, 3 atoms in the primitive cell, 25.96 Å³ per atom, 4.43 g/cm³", "Neighbours: Ti has 6 Br at 2.68 Å [TiBr₆ octahedron]. Br has 3 Ti at 2.68 Å. The shortest Ti–Ti distance is 3.79 Å.", "The strongest bonds, judged by their lengths, form layers, and the shortest contact between those is Br–Br at 3.87 Å.", "DFT ends in this structure both from the starting structure and from a learned potential's guess.", "Formation energy: −1.365 eV per atom, from ω-Ti (space group P6/mmm, lower in r²SCAN+rVV10 than its usual form) and solid Br₂ (space group Cmce).", "Magnetism: undecided, since the states that were compared may fill their orbitals differently. The results here are for the one that ends lowest, which is antiferromagnetic, with no net moment. Spins are opposed in 2/3 of the Ti–Ti pairs at 3.79 Å. The spins form alternating (011) layers, 2.9 Å apart. The moments within atomic spheres, whose radii are about 0.4 of each atom's shortest bond and so grow with it, are Ti ±1.50 μB.", "This is the lowest state found from seven collinear starts. On the structure relaxed from parallel spins, rougher runs with fewer k-points give the states these energies in meV per Ti, by the share of Ti–Ti pairs that are opposed: this order (2/3 at 3.84 Å, all at 6.20 Å and 2/3 at 6.66 Å), −41; 2/3 at 3.84 Å, none at 6.20 Å and 2/3 at 6.66 Å, −41; 2/3 at 3.84 Å, all at 6.20 Å and 1/3 at 6.66 Å, −36; 2/3 at 3.84 Å, none at 6.20 Å and 1/3 at 6.66 Å, −36; parallel, 0. With each relaxed and with the full k-points, this state lies 48 meV per Ti below parallel spins. The list leaves out further states, from +0.3 up.", "This order drops a symmetry axis through the Ti ions, whose partly filled d level can then take a filling of its orbitals that parallel spins may have missed. So its difference from parallel spins may not be a coupling of the spins and isn't counted as one, and the order is in doubt.", "This order strains the crystal by up to 0.3%, which is averaged out in the structure above.", "Band gap (r²SCAN+rVV10): 0.76 eV, indirect. The least direct gap is 0.95 eV. That is in the zone of the magnetic cell, which is twice as large as the crystal's primitive cell and folds its bands."], "on_the_method": {"caveats": ["This order drops a symmetry axis through the Ti ions, whose partly filled d level can then take a filling of its orbitals that parallel spins may have missed. So its difference from parallel spins may not be a coupling of the spins and isn't counted as one, and the order is in doubt."]}}, "run_times": {"this_calculation": ["r²SCAN+rVV10 single point, 11 runs: from 3 s (3 atoms, 196 k-points, light settings) to 9 s (3 atoms, 576 k-points, spin-polarised) on 4 vCPUs, summing to 57 s.", "r²SCAN+rVV10 single point, 2 runs (12 atoms, 48 k-points, spin-polarised, light settings): 7 to 12 s each on 16 vCPUs (Intel Xeon).", "r²SCAN+rVV10 relaxation, 4 runs (spin-polarised): from 4 s (6 atoms, 240 k-points, 2 steps) to 23 s (3 atoms, 576 k-points, 9 steps) on 16 vCPUs, summing to 39 s.", "r²SCAN+rVV10 relaxation, 2 runs (3 atoms, spin-polarised): 5 s (288 k-points, 2 steps) and 6 s (144 k-points, 4 steps) on 4 vCPUs.", "r²SCAN+rVV10 single point with band energies, 3 runs (6 atoms, 240 k-points, spin-polarised): from 8 s (bands at 215 k-points) to 11 s (bands at 56 k-points) on 16 vCPUs, summing to 29 s.", "Together these used 28 vCPU-minutes."]}}